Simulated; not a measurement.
{"material": "amorphous Sc₀.₆Nb₀.₄O₁.₃₈N₀.₃₅ on GaN", "family": "amorphous insulators on GaN and silicon carbide", "design": {"channel": "GaN", "host": "Sc", "guest": "Nb", "share": 0.4, "nitrogen": 0.2}, "what": "one periodic stack of amorphous Sc₀.₆Nb₀.₄O₁.₃₈N₀.₃₅ and GaN(0001), with two interfaces", "formula": "Ga120Nb16Sc24H18N136O61", "method": "Quenched from the melt with the learned potential PET-MAD, and partly relaxed in r²SCAN with the channel's inner planes held. The barriers use this stack's line-up, HSE06 edges for the channel, and dielectric-dependent PBE0 edges for the vibrating glass. The channel is two mirrored halves, whose backs are capped with hydrogen and face each other across a gap.", "check_against_measurements": {"summary": "Barriers for holes were compared with 18 photoemission values from three groups, mostly of simple oxides on GaN. A change of insulator within one group's values was 0.63 eV off, against 1.03 eV for predicting no change, but among the metal oxides alone it was hardly better than predicting no change. Barriers for electrons failed the same check (1.6 eV off, no better than no change), and oxynitrides, the interface's own dipole and the other properties are unchecked.", "properties": {"barrier for holes": {"bar": "missed, with an error in a change of 0.63 eV, where 0.5 was allowed and predicting no change gives 1.03", "least_change_taken_as_resolved": "0.65 eV"}}, "failed": {"barrier for electrons": "an error in a change of 1.63 eV, against a bar of 0.50 and 1.60 for predicting no change"}}, "known_limit": "Against 12 measured cases on GaN and SiC, ten of this method's conduction edges were within about 0.8 eV, as often high as low. MgO's was about 3 eV too low, and that of an oxide of Al and Ti 1.5 eV too high. So a change in the barrier for electrons between insulators was no better than predicting none.", "caveats": ["By our own rule, a cell is partly crystallised if its cations' strongest Bragg peak is over half a perfect crystal's. Glassy ones have 0.15 to 0.4 of it, and some lie between.", "The hybrid's gaps of these glasses can miss those of real films by about 2 eV either way. Silica's is 9.9 eV against a measured 8.9 (Afanas'ev and Stesmans, 2000), and MgO's barriers on GaN are 2.3 eV for holes and 0.1 for electrons, against a measured 1.2 and 2.8 (Supardan and colleagues, 2019)."], "quench_ps": 13.8, "partly_crystallised": false, "strongest_bragg_peak_of_the_cations": 0.384, "barriers_ev": {"electrons": 1.209, "holes": -0.248}, "r2scan_gap_at_one_k_point_ev": 1.664, "largest_force_left_ev_angstrom": 0.123, "structure_from_learned_potential": {"lattice_angstrom": [[9.567, 5.524, 0.0], [-9.567, 5.524, 0.0], [0.0, 0.0, 47.069]], "sites_fractional": [["Ga", 0.9995, 0.5034, 0.5956], ["Ga", 0.165, 0.8366, 0.5953], ["Ga", 0.9987, 0.0038, 0.5947], ["Ga", 0.1642, 0.3371, 0.5958], ["Ga", 0.3329, 0.6721, 0.596], ["Ga", 0.3308, 0.1706, 0.5958], ["Ga", 0.4991, 0.5071, 0.5963], ["Ga", 0.6646, 0.8353, 0.5983], ["Ga", 0.4995, 0.0047, 0.5956], ["Ga", 0.665, 0.3355, 0.5955], ["Ga", 0.8305, 0.6696, 0.5964], ["Ga", 0.8298, 0.1698, 0.5961], ["N", 0.1657, 0.6704, 0.5825], ["N", 0.3323, 0.0041, 0.5825], ["N", 0.1651, 0.1703, 0.5821], ["N", 0.3318, 0.504, 0.5825], ["N", 0.501, 0.8383, 0.5827], ["N", 0.4982, 0.3383, 0.583], ["N", 0.666, 0.6711, 0.5828], ["N", 0.8301, 0.0021, 0.5835], ["N", 0.6642, 0.1695, 0.5818], ["N", 0.832, 0.5038, 0.5831], ["N", 0.997, 0.8349, 0.5822], ["N", 0.9971, 0.3356, 0.5826], ["Ga", 0.167, 0.6671, 0.5409], ["Ga", 0.3335, 0.0006, 0.5409], ["Ga", 0.1668, 0.1673, 0.5407], ["Ga", 0.3334, 0.5005, 0.541], ["Ga", 0.5006, 0.8339, 0.5412], ["Ga", 0.4998, 0.3341, 0.5411], ["Ga", 0.6666, 0.6675, 0.5412], ["Ga", 0.8321, 0.9998, 0.5413], ["Ga", 0.6663, 0.1668, 0.5406], ["Ga", 0.8332, 0.5007, 0.5411], ["Ga", 0.9994, 0.8332, 0.5408], ["Ga", 0.9996, 0.3334, 0.541], ["N", 0.0, 0.5, 0.5273], ["N", 0.1667, 0.8333, 0.5273], ["N", 0.0, 0.0, 0.5273], ["N", 0.1667, 0.3333, 0.5273], ["N", 0.3333, 0.6667, 0.5273], ["N", 0.3333, 0.1667, 0.5273], ["N", 0.5, 0.5, 0.5273], ["N", 0.6667, 0.8333, 0.5273], ["N", 0.5, 0.0, 0.5273], ["N", 0.6667, 0.3333, 0.5273], ["N", 0.8333, 0.6667, 0.5273], ["N", 0.8333, 0.1667, 0.5273], ["Ga", 0.0, 0.5, 0.4857], ["Ga", 0.1667, 0.8333, 0.4857], ["Ga", 0.0, 0.0, 0.4857], ["Ga", 0.1667, 0.3333, 0.4857], ["Ga", 0.3333, 0.6667, 0.4857], ["Ga", 0.3333, 0.1667, 0.4857], ["Ga", 0.5, 0.5, 0.4857], ["Ga", 0.6667, 0.8333, 0.4857], ["Ga", 0.5, 0.0, 0.4857], ["Ga", 0.6667, 0.3333, 0.4857], ["Ga", 0.8333, 0.6667, 0.4857], ["Ga", 0.8333, 0.1667, 0.4857], ["N", 0.1667, 0.6667, 0.4721], ["N", 0.3333, 1.0, 0.4721], ["N", 0.1667, 0.1667, 0.4721], ["N", 0.3333, 0.5, 0.4721], ["N", 0.5, 0.8333, 0.4721], ["N", 0.5, 0.3333, 0.4721], ["N", 0.6667, 0.6667, 0.4721], ["N", 0.8333, 1.0, 0.4721], ["N", 0.6667, 0.1667, 0.4721], ["N", 0.8333, 0.5, 0.4721], ["N", 0.0, 0.8333, 0.4721], ["N", 1.0, 0.3333, 0.4721], ["Ga", 0.1667, 0.6667, 0.4306], ["Ga", 0.3333, 1.0, 0.4306], ["Ga", 0.1667, 0.1667, 0.4306], ["Ga", 0.3333, 0.5, 0.4306], ["Ga", 0.5, 0.8333, 0.4306], ["Ga", 0.5, 0.3333, 0.4306], ["Ga", 0.6667, 0.6667, 0.4306], ["Ga", 0.8333, 1.0, 0.4306], ["Ga", 0.6667, 0.1667, 0.4306], ["Ga", 0.8333, 0.5, 0.4306], ["Ga", 0.0, 0.8333, 0.4306], ["Ga", 1.0, 0.3333, 0.4306], ["N", 0.0, 0.5, 0.417], ["N", 0.1667, 0.8333, 0.417], ["N", 0.0, 0.0, 0.417], ["N", 0.1667, 0.3333, 0.417], ["N", 0.3333, 0.6667, 0.417], ["N", 0.3333, 0.1667, 0.417], ["N", 0.5, 0.5, 0.417], ["N", 0.6667, 0.8333, 0.417], ["N", 0.5, 0.0, 0.417], ["N", 0.6667, 0.3333, 0.417], ["N", 0.8333, 0.6667, 0.417], ["N", 0.8333, 0.1667, 0.417], ["Ga", 0.0, 0.5, 0.3754], ["Ga", 0.1667, 0.8333, 0.3754], ["Ga", 0.0, 0.0, 0.3754], ["Ga", 0.1667, 0.3333, 0.3754], ["Ga", 0.3333, 0.6667, 0.3754], ["Ga", 0.3333, 0.1667, 0.3754], ["Ga", 0.5, 0.5, 0.3754], ["Ga", 0.6667, 0.8333, 0.3754], ["Ga", 0.5, 0.0, 0.3754], ["Ga", 0.6667, 0.3333, 0.3754], ["Ga", 0.8333, 0.6667, 0.3754], ["Ga", 0.8333, 0.1667, 0.3754], ["N", 0.1667, 0.6667, 0.3618], ["N", 0.3333, 1.0, 0.3618], ["N", 0.1667, 0.1667, 0.3618], ["N", 0.3333, 0.5, 0.3618], ["N", 0.5, 0.8333, 0.3618], ["N", 0.5, 0.3333, 0.3618], ["N", 0.6667, 0.6667, 0.3618], ["N", 0.8333, 1.0, 0.3618], ["N", 0.6667, 0.1667, 0.3618], ["N", 0.8333, 0.5, 0.3618], ["N", 0.0, 0.8333, 0.3618], ["N", 1.0, 0.3333, 0.3618], ["H", 0.3333, 1.0, 0.3401], ["H", 0.1667, 0.1667, 0.3401], ["H", 0.3333, 0.5, 0.3401], ["H", 0.5, 0.8333, 0.3401], ["H", 0.6667, 0.6667, 0.3401], ["H", 0.6667, 0.1667, 0.3401], ["H", 0.8333, 0.5, 0.3401], ["H", 0.0, 0.8333, 0.3401], ["H", 1.0, 0.3333, 0.3401], ["Ga", 0.0035, 0.4977, 0.0014], ["Ga", 0.1704, 0.8329, 0.0003], ["Ga", 0.0046, 0.996, 0.0001], ["Ga", 0.1701, 0.3284, 0.9993], ["Ga", 0.3345, 0.6662, 0.9998], ["Ga", 0.3347, 0.1654, 0.9981], ["Ga", 0.5018, 0.4993, 0.0083], ["Ga", 0.6702, 0.8347, 0.0002], ["Ga", 0.5034, 0.0003, 0.0004], ["Ga", 0.6718, 0.333, 0.9989], ["Ga", 0.8343, 0.6627, 0.0003], ["Ga", 0.8362, 0.165, 0.0017], ["N", 0.1685, 0.6657, 0.0139], ["N", 0.3371, 0.0017, 0.0136], ["N", 0.1694, 0.164, 0.0134], ["N", 0.3337, 0.4988, 0.0138], ["N", 0.502, 0.8319, 0.0133], ["N", 0.5032, 0.3318, 0.0134], ["N", 0.6687, 0.6675, 0.0143], ["N", 0.8386, 0.999, 0.0138], ["N", 0.6687, 0.1667, 0.0141], ["N", 0.8358, 0.4981, 0.0138], ["N", 0.0009, 0.8279, 0.0139], ["N", 0.0057, 0.3307, 0.0139], ["Ga", 0.1667, 0.667, 0.0553], ["Ga", 0.3338, 0.0003, 0.055], ["Ga", 0.1671, 0.1662, 0.0549], ["Ga", 0.3312, 0.4999, 0.056], ["Ga", 0.5002, 0.8334, 0.055], ["Ga", 0.5002, 0.3304, 0.0557], ["Ga", 0.6689, 0.6689, 0.0563], ["Ga", 0.8347, 0.0002, 0.0553], ["Ga", 0.6667, 0.1666, 0.0553], ["Ga", 0.8336, 0.4996, 0.0552], ["Ga", 0.0006, 0.8328, 0.0552], ["Ga", 0.0009, 0.3329, 0.0554], ["N", 0.0, 0.5, 0.0688], ["N", 0.1667, 0.8333, 0.0688], ["N", 0.0, 0.0, 0.0688], ["N", 0.1667, 0.3333, 0.0688], ["N", 0.3333, 0.6667, 0.0688], ["N", 0.3333, 0.1667, 0.0688], ["N", 0.5, 0.5, 0.0688], ["N", 0.6667, 0.8333, 0.0688], ["N", 0.5, 0.0, 0.0688], ["N", 0.6667, 0.3333, 0.0688], ["N", 0.8333, 0.6667, 0.0688], ["N", 0.8333, 0.1667, 0.0688], ["Ga", 0.0, 0.5, 0.1104], ["Ga", 0.1667, 0.8333, 0.1104], ["Ga", 0.0, 0.0, 0.1104], ["Ga", 0.1667, 0.3333, 0.1104], ["Ga", 0.3333, 0.6667, 0.1104], ["Ga", 0.3333, 0.1667, 0.1104], ["Ga", 0.5, 0.5, 0.1104], ["Ga", 0.6667, 0.8333, 0.1104], ["Ga", 0.5, 0.0, 0.1104], ["Ga", 0.6667, 0.3333, 0.1104], ["Ga", 0.8333, 0.6667, 0.1104], ["Ga", 0.8333, 0.1667, 0.1104], ["N", 0.1667, 0.6667, 0.124], ["N", 0.3333, 1.0, 0.124], ["N", 0.1667, 0.1667, 0.124], ["N", 0.3333, 0.5, 0.124], ["N", 0.5, 0.8333, 0.124], ["N", 0.5, 0.3333, 0.124], ["N", 0.6667, 0.6667, 0.124], ["N", 0.8333, 1.0, 0.124], ["N", 0.6667, 0.1667, 0.124], ["N", 0.8333, 0.5, 0.124], ["N", 0.0, 0.8333, 0.124], ["N", 1.0, 0.3333, 0.124], ["Ga", 0.1667, 0.6667, 0.1655], ["Ga", 0.3333, 1.0, 0.1655], ["Ga", 0.1667, 0.1667, 0.1655], ["Ga", 0.3333, 0.5, 0.1655], ["Ga", 0.5, 0.8333, 0.1655], ["Ga", 0.5, 0.3333, 0.1655], ["Ga", 0.6667, 0.6667, 0.1655], ["Ga", 0.8333, 1.0, 0.1655], ["Ga", 0.6667, 0.1667, 0.1655], ["Ga", 0.8333, 0.5, 0.1655], ["Ga", 0.0, 0.8333, 0.1655], ["Ga", 1.0, 0.3333, 0.1655], ["N", 0.0, 0.5, 0.1791], ["N", 0.1667, 0.8333, 0.1791], ["N", 0.0, 0.0, 0.1791], ["N", 0.1667, 0.3333, 0.1791], ["N", 0.3333, 0.6667, 0.1791], ["N", 0.3333, 0.1667, 0.1791], ["N", 0.5, 0.5, 0.1791], ["N", 0.6667, 0.8333, 0.1791], ["N", 0.5, 0.0, 0.1791], ["N", 0.6667, 0.3333, 0.1791], ["N", 0.8333, 0.6667, 0.1791], ["N", 0.8333, 0.1667, 0.1791], ["Ga", 0.0, 0.5, 0.2207], ["Ga", 0.1667, 0.8333, 0.2207], ["Ga", 0.0, 0.0, 0.2207], ["Ga", 0.1667, 0.3333, 0.2207], ["Ga", 0.3333, 0.6667, 0.2207], ["Ga", 0.3333, 0.1667, 0.2207], ["Ga", 0.5, 0.5, 0.2207], ["Ga", 0.6667, 0.8333, 0.2207], ["Ga", 0.5, 0.0, 0.2207], ["Ga", 0.6667, 0.3333, 0.2207], ["Ga", 0.8333, 0.6667, 0.2207], ["Ga", 0.8333, 0.1667, 0.2207], ["N", 0.1667, 0.6667, 0.2343], ["N", 0.3333, 1.0, 0.2343], ["N", 0.1667, 0.1667, 0.2343], ["N", 0.3333, 0.5, 0.2343], ["N", 0.5, 0.8333, 0.2343], ["N", 0.5, 0.3333, 0.2343], ["N", 0.6667, 0.6667, 0.2343], ["N", 0.8333, 1.0, 0.2343], ["N", 0.6667, 0.1667, 0.2343], ["N", 0.8333, 0.5, 0.2343], ["N", 0.0, 0.8333, 0.2343], ["N", 1.0, 0.3333, 0.2343], ["H", 0.3333, 1.0, 0.256], ["H", 0.1667, 0.1667, 0.256], ["H", 0.3333, 0.5, 0.256], ["H", 0.5, 0.8333, 0.256], ["H", 0.6667, 0.6667, 0.256], ["H", 0.6667, 0.1667, 0.256], ["H", 0.8333, 0.5, 0.256], ["H", 0.0, 0.8333, 0.256], ["H", 1.0, 0.3333, 0.256], ["O", 0.0018, 0.4653, 0.9626], ["Sc", 0.6797, 0.9883, 0.9349], ["Sc", 0.8394, 0.8279, 0.9388], ["O", 0.6286, 0.4968, 0.6858], ["Sc", 0.5066, 0.1661, 0.9377], ["O", 0.8561, 0.4967, 0.9148], ["O", 0.824, 0.1674, 0.9623], ["Nb", 0.6827, 0.6781, 0.8708], ["O", 0.1673, 0.3406, 0.6348], ["O", 0.3268, 0.1737, 0.6359], ["O", 0.1879, 0.546, 0.7961], ["O", 0.5167, 0.1932, 0.68], ["Nb", 0.3031, 0.2955, 0.9286], ["N", 0.6827, 0.3367, 0.9585], ["Sc", 0.1763, 0.4878, 0.9363], ["N", 0.8287, 0.3513, 0.6854], ["O", 0.511, 0.8722, 0.9105], ["Sc", 0.3499, 0.8265, 0.9369], ["O", 0.7984, 0.6515, 0.9619], ["O", 0.0049, 0.5161, 0.6348], ["O", 0.3241, 0.271, 0.8597], ["O", 0.0183, 0.9652, 0.9616], ["Sc", 0.9677, 0.9953, 0.7131], ["Sc", 0.1819, 0.3038, 0.8438], ["O", 0.343, 0.9973, 0.9158], ["N", 0.2742, 0.5203, 0.7425], ["Sc", 0.4982, 0.8414, 0.6572], ["Nb", 0.42, 0.2338, 0.781], ["O", 0.6518, 0.3236, 0.6348], ["O", 0.01, 0.007, 0.6347], ["N", 0.0198, 0.6428, 0.8612], ["Nb", 0.8447, 0.3242, 0.9396], ["O", 0.5222, 0.6801, 0.8644], ["O", 0.187, 0.4824, 0.8537], ["O", 0.9497, 0.9681, 0.7901], ["O", 0.4536, 0.2716, 0.7434], ["Sc", 0.3393, 0.0184, 0.6585], ["O", 0.8448, 0.831, 0.8584], ["O", 0.5549, 0.1752, 0.8543], ["O", 0.8534, 0.8409, 0.6837], ["O", 0.0645, 0.8993, 0.7362], ["Nb", 0.0243, 0.6601, 0.8979], ["N", 0.0654, 0.2652, 0.805], ["O", 0.0377, 0.1762, 0.6937], ["O", 0.6475, 0.1655, 0.738], ["N", 0.8655, 0.3304, 0.8561], ["O", 0.5856, 0.2502, 0.7972], ["Nb", 0.661, 0.0159, 0.7246], ["Nb", 0.3344, 0.6692, 0.7178], ["O", 0.8042, 0.1805, 0.6346], ["Nb", 0.1041, 0.5881, 0.7648], ["O", 0.652, 0.0273, 0.684], ["N", 0.0138, 0.6963, 0.6856], ["Nb", 0.1714, 0.9797, 0.9339], ["Sc", 0.3143, 0.5084, 0.6582], ["O", 0.6987, 0.1699, 0.9141], ["O", 0.3181, 0.6585, 0.961], ["O", 0.1974, 0.6591, 0.9104], ["Sc", 0.7741, 0.3281, 0.7672], ["Sc", 0.086, 0.3462, 0.7194], ["O", 0.3289, 0.8687, 0.6867], ["Nb", 0.6962, 0.2096, 0.661], ["Nb", 0.9995, 0.8533, 0.6563], ["N", 0.8315, 0.0385, 0.739], ["Sc", 0.331, 0.6476, 0.8746], ["N", 0.3371, 0.1746, 0.9579], ["Nb", 0.9291, 0.1179, 0.78], ["Nb", 0.1585, 0.8353, 0.7077], ["O", 0.988, 0.3393, 0.9144], ["Sc", 0.6243, 0.3566, 0.7156], ["Sc", 0.668, 0.6741, 0.6642], ["O", 0.749, 0.4568, 0.745], ["O", 0.2688, 0.0519, 0.7857], ["Sc", 0.5146, 0.9832, 0.8733], ["N", 0.2134, 0.735, 0.7358], ["N", 0.0223, 0.8374, 0.91], ["O", 0.5097, 0.8359, 0.733], ["O", 0.4936, 0.0059, 0.6358], ["N", 0.1666, 0.1337, 0.9124], ["N", 0.9847, 0.4064, 0.7506], ["Sc", 0.9827, 0.9872, 0.8834], ["O", 0.1975, 0.8508, 0.9612], ["O", 0.4664, 0.6777, 0.6847], ["Sc", 0.8664, 0.1873, 0.8818], ["O", 0.6476, 0.8208, 0.6378], ["O", 0.0403, 0.6959, 0.7845], ["O", 0.7762, 0.1293, 0.796], ["O", 0.3626, 0.82, 0.8589], ["O", 0.7006, 0.6667, 0.911], ["O", 0.6965, 0.8525, 0.9615], ["Sc", 0.5061, 0.3155, 0.8678], ["Sc", 0.696, 0.5006, 0.9323], ["N", 0.1486, 0.9863, 0.6829], ["O", 0.5125, 0.9999, 0.9606], ["O", 0.8375, 0.9828, 0.9108], ["O", 0.5043, 0.5197, 0.6363], ["O", 0.4995, 0.3331, 0.9137], ["N", 0.1648, 0.5211, 0.6892], ["O", 0.2025, 0.3414, 0.9601], ["O", 0.3115, 0.4609, 0.912], ["O", 0.3426, 0.6805, 0.635], ["O", 0.7045, 0.0594, 0.8542], ["Nb", 0.727, 0.2233, 0.8302], ["O", 0.0154, 0.1581, 0.8649], ["Sc", 0.1599, 0.1885, 0.6604], ["Sc", 0.493, 0.3511, 0.6584], ["Sc", 0.0243, 0.4957, 0.8327], ["O", 0.1088, 0.2276, 0.7525], ["O", 0.8578, 0.397, 0.8062], ["O", 0.1578, 0.858, 0.6345], ["Sc", 0.0782, 0.8924, 0.7783], ["Nb", 0.0009, 0.5188, 0.6736], ["N", 0.3554, 0.3593, 0.7961], ["Nb", 0.2161, 0.3842, 0.7793], ["O", 0.326, 0.3479, 0.6779], ["O", 0.8334, 0.695, 0.6365], ["O", 0.657, 0.5091, 0.8587]]}, "structure_after_r2scan": {"lattice_angstrom": [[9.567, 5.524, 0.0], [-9.567, 5.524, 0.0], [0.0, 0.0, 47.069]], "sites_fractional": [["Ga", 0.9998, 0.5024, 0.5958], ["Ga", 0.1646, 0.8355, 0.5955], ["Ga", 0.999, 0.0022, 0.5952], ["Ga", 0.1642, 0.3354, 0.5957], ["Ga", 0.3327, 0.6704, 0.5961], ["Ga", 0.3306, 0.1687, 0.5958], ["Ga", 0.4993, 0.5057, 0.5961], ["Ga", 0.6643, 0.8336, 0.5984], ["Ga", 0.499, 0.0025, 0.5957], ["Ga", 0.6653, 0.3337, 0.5956], ["Ga", 0.8308, 0.669, 0.5967], ["Ga", 0.8294, 0.1683, 0.596], ["N", 0.1657, 0.6695, 0.5824], ["N", 0.3321, 0.0026, 0.5824], ["N", 0.1649, 0.1686, 0.5821], ["N", 0.3319, 0.5027, 0.5824], ["N", 0.5009, 0.8366, 0.5826], ["N", 0.4985, 0.3369, 0.5829], ["N", 0.6664, 0.6702, 0.5827], ["N", 0.8305, 0.0009, 0.5836], ["N", 0.6639, 0.1679, 0.5817], ["N", 0.8322, 0.5028, 0.5832], ["N", 0.997, 0.8341, 0.5822], ["N", 0.9969, 0.3345, 0.5825], ["Ga", 0.167, 0.6672, 0.5411], ["Ga", 0.3335, 0.0005, 0.541], ["Ga", 0.1666, 0.167, 0.5409], ["Ga", 0.3334, 0.5005, 0.5411], ["Ga", 0.5007, 0.8339, 0.5414], ["Ga", 0.4998, 0.334, 0.5413], ["Ga", 0.6668, 0.6676, 0.5414], ["Ga", 0.8323, 0.9996, 0.5416], ["Ga", 0.6661, 0.1666, 0.5408], ["Ga", 0.8332, 0.5007, 0.5413], ["Ga", 0.9994, 0.8332, 0.541], ["Ga", 0.9996, 0.3334, 0.5411], ["N", 0.0, 0.5, 0.5273], ["N", 0.1667, 0.8333, 0.5273], ["N", 0.0, 0.0, 0.5273], ["N", 0.1667, 0.3333, 0.5273], ["N", 0.3333, 0.6667, 0.5273], ["N", 0.3333, 0.1667, 0.5273], ["N", 0.5, 0.5, 0.5273], ["N", 0.6667, 0.8333, 0.5273], ["N", 0.5, 0.0, 0.5273], ["N", 0.6667, 0.3333, 0.5273], ["N", 0.8333, 0.6667, 0.5273], ["N", 0.8333, 0.1667, 0.5273], ["Ga", 0.0, 0.5, 0.4857], ["Ga", 0.1667, 0.8333, 0.4857], ["Ga", 0.0, 0.0, 0.4857], ["Ga", 0.1667, 0.3333, 0.4857], ["Ga", 0.3333, 0.6667, 0.4857], ["Ga", 0.3333, 0.1667, 0.4857], ["Ga", 0.5, 0.5, 0.4857], ["Ga", 0.6667, 0.8333, 0.4857], ["Ga", 0.5, 0.0, 0.4857], ["Ga", 0.6667, 0.3333, 0.4857], ["Ga", 0.8333, 0.6667, 0.4857], ["Ga", 0.8333, 0.1667, 0.4857], ["N", 0.1667, 0.6667, 0.4721], ["N", 0.3333, 1.0, 0.4721], ["N", 0.1667, 0.1667, 0.4721], ["N", 0.3333, 0.5, 0.4721], ["N", 0.5, 0.8333, 0.4721], ["N", 0.5, 0.3333, 0.4721], ["N", 0.6667, 0.6667, 0.4721], ["N", 0.8333, 1.0, 0.4721], ["N", 0.6667, 0.1667, 0.4721], ["N", 0.8333, 0.5, 0.4721], ["N", 0.0, 0.8333, 0.4721], ["N", 1.0, 0.3333, 0.4721], ["Ga", 0.1667, 0.6667, 0.4306], ["Ga", 0.3333, 1.0, 0.4306], ["Ga", 0.1667, 0.1667, 0.4306], ["Ga", 0.3333, 0.5, 0.4306], ["Ga", 0.5, 0.8333, 0.4306], ["Ga", 0.5, 0.3333, 0.4306], ["Ga", 0.6667, 0.6667, 0.4306], ["Ga", 0.8333, 1.0, 0.4306], ["Ga", 0.6667, 0.1667, 0.4306], ["Ga", 0.8333, 0.5, 0.4306], ["Ga", 0.0, 0.8333, 0.4306], ["Ga", 1.0, 0.3333, 0.4306], ["N", 0.0, 0.5, 0.417], ["N", 0.1667, 0.8333, 0.417], ["N", 0.0, 0.0, 0.417], ["N", 0.1667, 0.3333, 0.417], ["N", 0.3333, 0.6667, 0.417], ["N", 0.3333, 0.1667, 0.417], ["N", 0.5, 0.5, 0.417], ["N", 0.6667, 0.8333, 0.417], ["N", 0.5, 0.0, 0.417], ["N", 0.6667, 0.3333, 0.417], ["N", 0.8333, 0.6667, 0.417], ["N", 0.8333, 0.1667, 0.417], ["Ga", 0.0, 0.5, 0.3754], ["Ga", 0.1667, 0.8333, 0.3754], ["Ga", 0.0, 0.0, 0.3754], ["Ga", 0.1667, 0.3333, 0.3754], ["Ga", 0.3333, 0.6667, 0.3754], ["Ga", 0.3333, 0.1667, 0.3754], ["Ga", 0.5, 0.5, 0.3754], ["Ga", 0.6667, 0.8333, 0.3754], ["Ga", 0.5, 0.0, 0.3754], ["Ga", 0.6667, 0.3333, 0.3754], ["Ga", 0.8333, 0.6667, 0.3754], ["Ga", 0.8333, 0.1667, 0.3754], ["N", 0.1667, 0.6667, 0.3618], ["N", 0.3333, 1.0, 0.3618], ["N", 0.1667, 0.1667, 0.3618], ["N", 0.3333, 0.5, 0.3618], ["N", 0.5, 0.8333, 0.3618], ["N", 0.5, 0.3333, 0.3618], ["N", 0.6667, 0.6667, 0.3618], ["N", 0.8333, 1.0, 0.3618], ["N", 0.6667, 0.1667, 0.3618], ["N", 0.8333, 0.5, 0.3618], ["N", 0.0, 0.8333, 0.3618], ["N", 1.0, 0.3333, 0.3618], ["H", 0.3333, 1.0, 0.3401], ["H", 0.1667, 0.1667, 0.3401], ["H", 0.3333, 0.5, 0.3401], ["H", 0.5, 0.8333, 0.3401], ["H", 0.6667, 0.6667, 0.3401], ["H", 0.6667, 0.1667, 0.3401], ["H", 0.8333, 0.5, 0.3401], ["H", 0.0, 0.8333, 0.3401], ["H", 1.0, 0.3333, 0.3401], ["Ga", 0.0025, 0.4967, 0.0007], ["Ga", 0.1695, 0.8321, 0.9997], ["Ga", 0.0032, 0.9946, 0.9994], ["Ga", 0.169, 0.3272, 0.999], ["Ga", 0.3333, 0.6649, 0.9992], ["Ga", 0.3335, 0.1643, 0.9977], ["Ga", 0.5016, 0.499, 0.0076], ["Ga", 0.669, 0.8338, 0.9998], ["Ga", 0.5022, 0.9991, 0.9998], ["Ga", 0.6709, 0.3317, 0.9982], ["Ga", 0.8329, 0.6614, 0.9997], ["Ga", 0.8349, 0.1641, 0.001], ["N", 0.1676, 0.6647, 0.0136], ["N", 0.3361, 0.0005, 0.0134], ["N", 0.1679, 0.1626, 0.0132], ["N", 0.3329, 0.4978, 0.0136], ["N", 0.5009, 0.8309, 0.0131], ["N", 0.5025, 0.3312, 0.0132], ["N", 0.6684, 0.6673, 0.0143], ["N", 0.838, 0.9985, 0.0135], ["N", 0.668, 0.1653, 0.0139], ["N", 0.8352, 0.4972, 0.0135], ["N", 0.0001, 0.827, 0.0135], ["N", 0.0046, 0.3299, 0.0137], ["Ga", 0.1665, 0.6669, 0.0549], ["Ga", 0.3338, 0.0002, 0.0546], ["Ga", 0.1668, 0.1659, 0.0546], ["Ga", 0.3312, 0.4999, 0.0557], ["Ga", 0.5, 0.8334, 0.0547], ["Ga", 0.5002, 0.3304, 0.0554], ["Ga", 0.6688, 0.6689, 0.056], ["Ga", 0.8347, 0.0003, 0.0549], ["Ga", 0.6665, 0.1664, 0.055], ["Ga", 0.8335, 0.4995, 0.0548], ["Ga", 0.0004, 0.8326, 0.0548], ["Ga", 0.0006, 0.3327, 0.055], ["N", 0.0, 0.5, 0.0688], ["N", 0.1667, 0.8333, 0.0688], ["N", 0.0, 0.0, 0.0688], ["N", 0.1667, 0.3333, 0.0688], ["N", 0.3333, 0.6667, 0.0688], ["N", 0.3333, 0.1667, 0.0688], ["N", 0.5, 0.5, 0.0688], ["N", 0.6667, 0.8333, 0.0688], ["N", 0.5, 0.0, 0.0688], ["N", 0.6667, 0.3333, 0.0688], ["N", 0.8333, 0.6667, 0.0688], ["N", 0.8333, 0.1667, 0.0688], ["Ga", 0.0, 0.5, 0.1104], ["Ga", 0.1667, 0.8333, 0.1104], ["Ga", 0.0, 0.0, 0.1104], ["Ga", 0.1667, 0.3333, 0.1104], ["Ga", 0.3333, 0.6667, 0.1104], ["Ga", 0.3333, 0.1667, 0.1104], ["Ga", 0.5, 0.5, 0.1104], ["Ga", 0.6667, 0.8333, 0.1104], ["Ga", 0.5, 0.0, 0.1104], ["Ga", 0.6667, 0.3333, 0.1104], ["Ga", 0.8333, 0.6667, 0.1104], ["Ga", 0.8333, 0.1667, 0.1104], ["N", 0.1667, 0.6667, 0.124], ["N", 0.3333, 1.0, 0.124], ["N", 0.1667, 0.1667, 0.124], ["N", 0.3333, 0.5, 0.124], ["N", 0.5, 0.8333, 0.124], ["N", 0.5, 0.3333, 0.124], ["N", 0.6667, 0.6667, 0.124], ["N", 0.8333, 1.0, 0.124], ["N", 0.6667, 0.1667, 0.124], ["N", 0.8333, 0.5, 0.124], ["N", 0.0, 0.8333, 0.124], ["N", 1.0, 0.3333, 0.124], ["Ga", 0.1667, 0.6667, 0.1655], ["Ga", 0.3333, 1.0, 0.1655], ["Ga", 0.1667, 0.1667, 0.1655], ["Ga", 0.3333, 0.5, 0.1655], ["Ga", 0.5, 0.8333, 0.1655], ["Ga", 0.5, 0.3333, 0.1655], ["Ga", 0.6667, 0.6667, 0.1655], ["Ga", 0.8333, 1.0, 0.1655], ["Ga", 0.6667, 0.1667, 0.1655], ["Ga", 0.8333, 0.5, 0.1655], ["Ga", 0.0, 0.8333, 0.1655], ["Ga", 1.0, 0.3333, 0.1655], ["N", 0.0, 0.5, 0.1791], ["N", 0.1667, 0.8333, 0.1791], ["N", 0.0, 0.0, 0.1791], ["N", 0.1667, 0.3333, 0.1791], ["N", 0.3333, 0.6667, 0.1791], ["N", 0.3333, 0.1667, 0.1791], ["N", 0.5, 0.5, 0.1791], ["N", 0.6667, 0.8333, 0.1791], ["N", 0.5, 0.0, 0.1791], ["N", 0.6667, 0.3333, 0.1791], ["N", 0.8333, 0.6667, 0.1791], ["N", 0.8333, 0.1667, 0.1791], ["Ga", 0.0, 0.5, 0.2207], ["Ga", 0.1667, 0.8333, 0.2207], ["Ga", 0.0, 0.0, 0.2207], ["Ga", 0.1667, 0.3333, 0.2207], ["Ga", 0.3333, 0.6667, 0.2207], ["Ga", 0.3333, 0.1667, 0.2207], ["Ga", 0.5, 0.5, 0.2207], ["Ga", 0.6667, 0.8333, 0.2207], ["Ga", 0.5, 0.0, 0.2207], ["Ga", 0.6667, 0.3333, 0.2207], ["Ga", 0.8333, 0.6667, 0.2207], ["Ga", 0.8333, 0.1667, 0.2207], ["N", 0.1667, 0.6667, 0.2343], ["N", 0.3333, 1.0, 0.2343], ["N", 0.1667, 0.1667, 0.2343], ["N", 0.3333, 0.5, 0.2343], ["N", 0.5, 0.8333, 0.2343], ["N", 0.5, 0.3333, 0.2343], ["N", 0.6667, 0.6667, 0.2343], ["N", 0.8333, 1.0, 0.2343], ["N", 0.6667, 0.1667, 0.2343], ["N", 0.8333, 0.5, 0.2343], ["N", 0.0, 0.8333, 0.2343], ["N", 1.0, 0.3333, 0.2343], ["H", 0.3333, 1.0, 0.256], ["H", 0.1667, 0.1667, 0.256], ["H", 0.3333, 0.5, 0.256], ["H", 0.5, 0.8333, 0.256], ["H", 0.6667, 0.6667, 0.256], ["H", 0.6667, 0.1667, 0.256], ["H", 0.8333, 0.5, 0.256], ["H", 0.0, 0.8333, 0.256], ["H", 1.0, 0.3333, 0.256], ["O", 0.9984, 0.4641, 0.962], ["Sc", 0.675, 0.9843, 0.9343], ["Sc", 0.8333, 0.8225, 0.9383], ["O", 0.6258, 0.4926, 0.6854], ["Sc", 0.5014, 0.162, 0.9371], ["O", 0.8482, 0.4899, 0.914], ["O", 0.8214, 0.1658, 0.9617], ["Nb", 0.6748, 0.6729, 0.8703], ["O", 0.1688, 0.3371, 0.6344], ["O", 0.3276, 0.1707, 0.6354], ["O", 0.183, 0.5294, 0.7957], ["O", 0.5174, 0.1908, 0.6795], ["Nb", 0.2986, 0.2909, 0.9282], ["N", 0.6778, 0.3321, 0.958], ["Sc", 0.1724, 0.4837, 0.936], ["N", 0.8344, 0.3477, 0.6848], ["O", 0.5061, 0.8708, 0.9098], ["Sc", 0.3451, 0.8224, 0.9363], ["O", 0.7923, 0.6464, 0.9616], ["O", 0.0077, 0.5148, 0.6348], ["O", 0.3173, 0.2676, 0.859], ["O", 0.0127, 0.962, 0.961], ["Sc", 0.9681, 0.9916, 0.7137], ["Sc", 0.1713, 0.2987, 0.8443], ["O", 0.3372, 0.9929, 0.9153], ["N", 0.2669, 0.5105, 0.7425], ["Sc", 0.4961, 0.8373, 0.6576], ["Nb", 0.4134, 0.2177, 0.7803], ["O", 0.6522, 0.3195, 0.6346], ["O", 0.0113, 0.0041, 0.6348], ["N", 0.0143, 0.6404, 0.8615], ["Nb", 0.8412, 0.3214, 0.9388], ["O", 0.5139, 0.6744, 0.864], ["O", 0.177, 0.4791, 0.8531], ["O", 0.944, 0.9548, 0.789], ["O", 0.4305, 0.2447, 0.7421], ["Sc", 0.3386, 0.0151, 0.6585], ["O", 0.8375, 0.8254, 0.8581], ["O", 0.5482, 0.1712, 0.8534], ["O", 0.8529, 0.8384, 0.6838], ["O", 0.0622, 0.8915, 0.7364], ["Nb", 0.0189, 0.6551, 0.8981], ["N", 0.0616, 0.2528, 0.8047], ["O", 0.0367, 0.171, 0.6935], ["O", 0.6414, 0.1614, 0.7373], ["N", 0.8591, 0.3234, 0.8546], ["O", 0.5812, 0.2367, 0.7962], ["Nb", 0.656, 0.011, 0.7249], ["Nb", 0.3304, 0.661, 0.718], ["O", 0.8016, 0.1756, 0.6343], ["Nb", 0.106, 0.581, 0.7646], ["O", 0.6504, 0.024, 0.6842], ["N", 0.0145, 0.6951, 0.6849], ["Nb", 0.1656, 0.976, 0.9334], ["Sc", 0.3154, 0.5038, 0.6582], ["O", 0.6952, 0.1671, 0.9136], ["O", 0.3153, 0.6553, 0.9606], ["O", 0.1933, 0.6547, 0.9099], ["Sc", 0.769, 0.3242, 0.7662], ["Sc", 0.0753, 0.3379, 0.7189], ["O", 0.3273, 0.8663, 0.6862], ["Nb", 0.6977, 0.2064, 0.6614], ["Nb", 0.999, 0.8494, 0.6572], ["N", 0.8271, 0.0329, 0.7388], ["Sc", 0.3226, 0.6447, 0.8737], ["N", 0.3342, 0.1715, 0.9578], ["Nb", 0.9237, 0.1054, 0.7799], ["Nb", 0.1578, 0.8308, 0.7078], ["O", 0.9837, 0.338, 0.9136], ["Sc", 0.6036, 0.3447, 0.7161], ["Sc", 0.6679, 0.6715, 0.6647], ["O", 0.7249, 0.4444, 0.7458], ["O", 0.2635, 0.0378, 0.7863], ["Sc", 0.5061, 0.9804, 0.8725], ["N", 0.2123, 0.7292, 0.7356], ["N", 0.0165, 0.8331, 0.9101], ["O", 0.5053, 0.83, 0.7324], ["O", 0.4904, 0.9998, 0.6354], ["N", 0.1629, 0.1294, 0.9117], ["N", 0.9776, 0.4105, 0.7479], ["Sc", 0.9763, 0.9811, 0.883], ["O", 0.1941, 0.8474, 0.9609], ["O", 0.465, 0.6731, 0.6844], ["Sc", 0.8575, 0.1823, 0.881], ["O", 0.6454, 0.8177, 0.6375], ["O", 0.0409, 0.685, 0.7853], ["O", 0.7724, 0.1238, 0.7952], ["O", 0.3548, 0.817, 0.8579], ["O", 0.6958, 0.6609, 0.9105], ["O", 0.691, 0.8487, 0.9612], ["Sc", 0.4985, 0.3108, 0.8671], ["Sc", 0.6899, 0.4956, 0.9319], ["N", 0.1496, 0.9833, 0.683], ["O", 0.5079, 0.9963, 0.9601], ["O", 0.8303, 0.9757, 0.9106], ["O", 0.5059, 0.517, 0.6357], ["O", 0.4942, 0.3272, 0.9131], ["N", 0.1655, 0.5146, 0.6886], ["O", 0.1986, 0.3384, 0.96], ["O", 0.3055, 0.4547, 0.9117], ["O", 0.3431, 0.676, 0.6348], ["O", 0.6957, 0.0535, 0.8535], ["Nb", 0.7201, 0.2155, 0.8287], ["O", 0.0067, 0.1515, 0.865], ["Sc", 0.1589, 0.1841, 0.6604], ["Sc", 0.4948, 0.3484, 0.6576], ["Sc", 0.0156, 0.4927, 0.832], ["O", 0.0962, 0.2175, 0.7519], ["O", 0.852, 0.3906, 0.8052], ["O", 0.1575, 0.8563, 0.6343], ["Sc", 0.0732, 0.8795, 0.7786], ["Nb", 0.0037, 0.5171, 0.6735], ["N", 0.3555, 0.3491, 0.7939], ["Nb", 0.2117, 0.3707, 0.779], ["O", 0.328, 0.3436, 0.6773], ["O", 0.8328, 0.6933, 0.6363], ["O", 0.6484, 0.5044, 0.8577]]}, "definitions": "The barrier for holes is the channel's valence edge less the insulator's, and that for electrons is the insulator's conduction edge less the channel's. By our own rule, the glass's valence edge passes over one filled level for every 20 anions, which in oxides usually puts it 0.2 to 0.7 eV under the highest, and with nitrogen can put it further. Its conduction edge passes over up to as many empty levels that are spread over fewer than ten atoms.", "run_times": ["r²SCAN and HSE06 on the channel's crystal (4 atoms): 11 s on 16 vCPUs (Intel Xeon).", "melt, quench and vibrations of the glass with PET-MAD, 6 runs (109 atoms): 1,746 to 2,359 s each on 4 vCPUs (AMD EPYC).", "r²SCAN relaxation of the glass in the DFT code, 6 runs (109 atoms): 210 to 830 s each on 16 vCPUs (Intel Xeon).", "levels of the glass in the DFT code, once with HSE06 and twice with dielectric-dependent PBE0, 6 runs (109 atoms): 312 to 743 s each on 16 vCPUs (Intel Xeon).", "melt and quench of the insulator on the channel with PET-MAD, 10 runs (285 atoms): 1,357 to 1,945 s each on 16 vCPUs (AMD EPYC).", "r²SCAN relaxation of the stack in the DFT code, 10 runs (375 atoms): 608 to 1,075 s each on 16 vCPUs (Intel Xeon)."]}